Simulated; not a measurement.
{"formula": "Zn3BeS4", "space_group": "I-42m", "property": "shifts of the vibrations at Γ with pressure", "method": {"name": "harmonic modes at Γ, from force constants by perturbation theory in r²SCAN, in cells with 2% less and more volume, with the shape and atoms relaxed", "program": "The DFT code, with our own scripts for the modes and their slopes", "known_error": "In our tests on 14 insulators without moments, half of 62 measured slopes, all under 10 cm⁻¹ per GPa, were met within 0.4, and nine in ten within 1.1."}, "notes": ["A Grüneisen parameter is −d ln ν/d ln V, and a slope is that times the frequency over the bulk modulus, both at zero pressure and 0 K.", "In our tests, two codes' Grüneisen parameters differed by up to 0.15 for lines above 170 cm⁻¹, and mostly by up to 0.4 for those from 90 to 150, and none under 90 was compared. For a line near 90 cm⁻¹ that pressure softens fast, they were −5.9 and −4.4.", "Polar modes are taken at their transverse frequencies.", "The remaining notes are on the crystal's structure and ground state.", "The gap in r²SCAN is typically 20 to 30% too narrow, by our tests."], "structure": {"cell": {"a": 5.262, "c": 10.485}, "sites": [["Zn", "2a", 0, 0, 0], ["Zn", "4d", 0, 0.5, 0.25], ["Be", "2b", 0, 0, 0.5], ["S", "8i", 0.2329, 0.2329, 0.382]], "relaxed_in": "r²SCAN", "starting_structure": "a calculated one from the Alexandria database"}, "values": {"highest_mode_slope_cm-1_per_GPa": 11.0, "highest_mode_gruneisen_parameter": 1.77, "least_gruneisen_parameter_of_modes_from_50_cm-1": -0.4, "modes": [{"frequency_cm-1": 105, "symmetry": "E", "allowed_in": "Raman and infrared", "gruneisen_parameter": -0.4, "slope_cm-1_per_GPa": -0.5, "kinetic_energy_and_motion": "Zn 82%, S 18%"}, {"frequency_cm-1": 112, "symmetry": "B1", "allowed_in": "Raman", "gruneisen_parameter": 0.5, "slope_cm-1_per_GPa": 0.7, "kinetic_energy_and_motion": "Zn 88%"}, {"frequency_cm-1": 140, "symmetry": "B2", "allowed_in": "Raman and infrared", "gruneisen_parameter": 0.4, "slope_cm-1_per_GPa": 0.7, "kinetic_energy_and_motion": "Zn 79%, S 16%"}, {"frequency_cm-1": 148, "symmetry": "E", "allowed_in": "Raman and infrared", "gruneisen_parameter": 0.3, "slope_cm-1_per_GPa": 0.6, "kinetic_energy_and_motion": "Zn 81%, S 17%"}, {"frequency_cm-1": 246, "symmetry": "E", "allowed_in": "Raman and infrared", "gruneisen_parameter": 1.39, "slope_cm-1_per_GPa": 4.1, "kinetic_energy_and_motion": "S 47%, Zn 47%"}, {"frequency_cm-1": 261, "symmetry": "B2", "allowed_in": "Raman and infrared", "gruneisen_parameter": 1.48, "slope_cm-1_per_GPa": 4.7, "kinetic_energy_and_motion": "Zn 51%, S 46%"}, {"frequency_cm-1": 309, "symmetry": "A1", "allowed_in": "Raman", "gruneisen_parameter": 1.26, "slope_cm-1_per_GPa": 4.7, "kinetic_energy_and_motion": "S 100%"}, {"frequency_cm-1": 312, "symmetry": "E", "allowed_in": "Raman and infrared", "gruneisen_parameter": 1.63, "slope_cm-1_per_GPa": 6.1, "kinetic_energy_and_motion": "S 83%, Zn 17%"}, {"frequency_cm-1": 312, "symmetry": "A2", "allowed_in": "neither Raman nor infrared", "gruneisen_parameter": 1.23, "slope_cm-1_per_GPa": 4.6, "kinetic_energy_and_motion": "S 100%"}, {"frequency_cm-1": 314, "symmetry": "E", "allowed_in": "Raman and infrared", "gruneisen_parameter": 1.41, "slope_cm-1_per_GPa": 5.3, "kinetic_energy_and_motion": "S 85%"}, {"frequency_cm-1": 318, "symmetry": "B2", "allowed_in": "Raman and infrared", "gruneisen_parameter": 1.19, "slope_cm-1_per_GPa": 4.5, "kinetic_energy_and_motion": "S 88%"}, {"frequency_cm-1": 340, "symmetry": "A1", "allowed_in": "Raman", "gruneisen_parameter": 1.23, "slope_cm-1_per_GPa": 5.0, "kinetic_energy_and_motion": "S 100%"}, {"frequency_cm-1": 359, "symmetry": "B1", "allowed_in": "Raman", "gruneisen_parameter": 1.44, "slope_cm-1_per_GPa": 6.2, "kinetic_energy_and_motion": "S 88%"}, {"frequency_cm-1": 497, "symmetry": "E", "allowed_in": "Raman and infrared", "gruneisen_parameter": 1.85, "slope_cm-1_per_GPa": 11.1, "kinetic_energy_and_motion": "Be 88%; stretches Be–S"}, {"frequency_cm-1": 515, "symmetry": "B2", "allowed_in": "Raman and infrared", "gruneisen_parameter": 1.77, "slope_cm-1_per_GPa": 11.0, "kinetic_energy_and_motion": "Be 87%; stretches Be–S"}], "bulk_modulus_GPa": 83, "percent_change_of_axes_for_1_percent_of_volume": {"a": 0.33, "c": 0.33}}, "ground_state": {"method": "r²SCAN", "program": "dft", "energy_above_hull_meV_per_atom": 12, "magnetic_order": "none"}, "notes_on_the_results": {"notes": ["A separate calculation of its harmonic spectrum, by frozen waves, found no imaginary mode at its own wavevectors."]}, "run_times": {"this_property": ["r²SCAN relaxation in a fixed cell, 5 runs (8 atoms, 245 k-points): from 9 s (1 step) to 13 s (2 steps) on 4 vCPUs (AMD EPYC), summing to 57 s.", "r²SCAN DFPT Γ-point phonons with their ground state, 2 runs (8 atoms, 75 k-points): 27 to 29 s each on 4 vCPUs (AMD EPYC).", "r²SCAN DFPT Γ-point phonons with their ground state (8 atoms, 75 k-points): 13 s on 16 vCPUs (AMD EPYC).", "Together these used 11 vCPU-minutes."]}}